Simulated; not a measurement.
{"formula": "Hf2RhIrAs2", "space_group": "Pm", "property": "electric field gradients and quadrupole couplings", "method": {"name": "r²SCAN", "program": "dft", "known_error": "These runs use's own PAW data, which differ from the ground state's."}, "notes": ["The gradients are for atoms at rest. Vzz is the tensor's principal value of largest size. A coupling is the size of eQVzz/h, for the isotope's tabulated quadrupole moment Q (Stone, IAEA, INDC(NDS)-0833, 2021). A site's number counts its element's sites in the structure's order.", "Spin–orbit coupling is left out, which can move the gradients at and beside Hf and Ir. In our tests it moved some heavy elements' by next to nothing, and Bi's in Bi₂Se₃ by over half.", "The remaining notes are on the crystal's structure and ground state.", "The ground state's band edges weren't searched for again with spin–orbit coupling, so its gap with that may be too wide. The ground state's two gaps alone don't show whether spin–orbit coupling has inverted the bands."], "caution": "Some of these results are doubtful; see the notes after them.", "structure": {"cell": {"a": 7.436, "b": 4.293, "c": 14.236, "beta": 100.03}, "sites": [["Hf", "1a", 0, 0, 0], ["Hf", "1a", 0.2478, 0, 0.7499], ["Hf", "1a", 0.4981, 0, 0.5008], ["Hf", "1a", 0.7495, 0, 0.2484], ["Hf", "1b", 0.0023, 0.5, 0.5011], ["Hf", "1b", 0.2491, 0.5, 0.2484], ["Hf", "1b", 0.5, 0.5, 0.0011], ["Hf", "1b", 0.7522, 0.5, 0.7512], ["Rh", "1a", 0.1869, 0, 0.5631], ["Rh", "1a", 0.6876, 0, 0.0611], ["Rh", "1a", 0.9374, 0, 0.8135], ["Rh", "1b", 0.1862, 0.5, 0.0614], ["Ir", "1a", 0.4377, 0, 0.3128], ["Ir", "1b", 0.438, 0.5, 0.8132], ["Ir", "1b", 0.6882, 0.5, 0.5628], ["Ir", "1b", 0.9372, 0.5, 0.3131], ["As", "1a", 0.125, 0, 0.3754], ["As", "1a", 0.3744, 0, 0.124], ["As", "1a", 0.6254, 0, 0.8753], ["As", "1a", 0.8756, 0, 0.6258], ["As", "1b", 0.1244, 0.5, 0.8752], ["As", "1b", 0.3746, 0.5, 0.6255], ["As", "1b", 0.6249, 0.5, 0.3752], ["As", "1b", 0.8745, 0.5, 0.1241]], "relaxed_in": "r²SCAN", "starting_structure": "a calculated one from the Open Quantum Materials Database"}, "values": {"sites": {"Hf1": {"Vzz_1e21_V_per_m2": 0.31, "asymmetry": 0.27, "isotope": "177Hf", "quadrupole_coupling_size_MHz": 24.9, "highest_NQR_line_MHz": 5.29}, "Hf2": {"Vzz_1e21_V_per_m2": 3.64, "asymmetry": 0.9, "isotope": "177Hf", "quadrupole_coupling_size_MHz": 296, "highest_NQR_line_MHz": 57.9}, "Hf3": {"Vzz_1e21_V_per_m2": 3.59, "asymmetry": 0.07, "isotope": "177Hf", "quadrupole_coupling_size_MHz": 292, "highest_NQR_line_MHz": 62.6}, "Hf4": {"Vzz_1e21_V_per_m2": 3.4, "asymmetry": 0.01, "isotope": "177Hf", "quadrupole_coupling_size_MHz": 277, "highest_NQR_line_MHz": 59.4}, "Hf5": {"Vzz_1e21_V_per_m2": 3.77, "asymmetry": 0.94, "isotope": "177Hf", "quadrupole_coupling_size_MHz": 307, "highest_NQR_line_MHz": 59.6}, "Hf6": {"Vzz_1e21_V_per_m2": 3.39, "asymmetry": 0.0, "isotope": "177Hf", "quadrupole_coupling_size_MHz": 276, "highest_NQR_line_MHz": 59.2}, "Hf7": {"Vzz_1e21_V_per_m2": -3.36, "asymmetry": 0.01, "isotope": "177Hf", "quadrupole_coupling_size_MHz": 274, "highest_NQR_line_MHz": 58.7}, "Hf8": {"Vzz_1e21_V_per_m2": 3.72, "asymmetry": 0.98, "isotope": "177Hf", "quadrupole_coupling_size_MHz": 303, "highest_NQR_line_MHz": 58.3}, "Rh1": {"Vzz_1e21_V_per_m2": -0.24, "asymmetry": 0.84}, "Rh2": {"Vzz_1e21_V_per_m2": -0.71, "asymmetry": 0.36}, "Rh3": {"Vzz_1e21_V_per_m2": 0.193, "asymmetry": 0.72}, "Rh4": {"Vzz_1e21_V_per_m2": -0.56, "asymmetry": 0.29}, "Ir1": {"Vzz_1e21_V_per_m2": 0.93, "asymmetry": 0.27, "Vzz_axis": "along its bonds to As and Hf", "isotope": "191Ir", "quadrupole_coupling_size_MHz": 18.3, "highest_NQR_line_MHz": 9.25}, "Ir2": {"Vzz_1e21_V_per_m2": 0.42, "asymmetry": 0.26, "Vzz_axis": "at 34° to its shortest bond (to As)", "isotope": "191Ir", "quadrupole_coupling_size_MHz": 8.19, "highest_NQR_line_MHz": 4.14}, "Ir3": {"Vzz_1e21_V_per_m2": 0.53, "asymmetry": 0.11, "Vzz_axis": "at 27° to its shortest bond (to Hf)", "isotope": "191Ir", "quadrupole_coupling_size_MHz": 10.5, "highest_NQR_line_MHz": 5.28}, "Ir4": {"Vzz_1e21_V_per_m2": 1.02, "asymmetry": 0.17, "Vzz_axis": "along its bonds to As and Hf", "isotope": "191Ir", "quadrupole_coupling_size_MHz": 20.1, "highest_NQR_line_MHz": 10.1}, "As1": {"Vzz_1e21_V_per_m2": -2.61, "asymmetry": 0.02, "isotope": "75As", "quadrupole_coupling_size_MHz": 19.6, "highest_NQR_line_MHz": 9.81}, "As2": {"Vzz_1e21_V_per_m2": 2.77, "asymmetry": 0.05, "isotope": "75As", "quadrupole_coupling_size_MHz": 20.8, "highest_NQR_line_MHz": 10.4}, "As3": {"Vzz_1e21_V_per_m2": -2.95, "asymmetry": 0.9, "isotope": "75As", "quadrupole_coupling_size_MHz": 22.2, "highest_NQR_line_MHz": 12.5}, "As4": {"Vzz_1e21_V_per_m2": 2.69, "asymmetry": 1.0, "isotope": "75As", "quadrupole_coupling_size_MHz": 20.2, "highest_NQR_line_MHz": 11.7}, "As5": {"Vzz_1e21_V_per_m2": 2.88, "asymmetry": 0.11, "isotope": "75As", "quadrupole_coupling_size_MHz": 21.6, "highest_NQR_line_MHz": 10.8}, "As6": {"Vzz_1e21_V_per_m2": -2.83, "asymmetry": 0.88, "isotope": "75As", "quadrupole_coupling_size_MHz": 21.3, "highest_NQR_line_MHz": 12.0}, "As7": {"Vzz_1e21_V_per_m2": 0.082, "asymmetry": 0.45, "isotope": "75As", "quadrupole_coupling_size_MHz": 0.615, "highest_NQR_line_MHz": 0.318}, "As8": {"Vzz_1e21_V_per_m2": 2.96, "asymmetry": 0.04, "isotope": "75As", "quadrupole_coupling_size_MHz": 22.2, "highest_NQR_line_MHz": 11.1}}}, "ground_state": {"method": "r²SCAN", "program": "dft", "energy_above_hull_meV_per_atom": 0, "magnetic_order": "none"}, "notes_on_the_results": {"notes": ["By Löwdin's projections in the DFT code, Ir1's d orbitals hold 8.09 electrons, and dxy + dx²−y² − (dxz + dyz)/2 − dz² is 0.00, with z along the axis of Vzz; Ir3's d orbitals hold 8.09 electrons, and dxy + dx²−y² − (dxz + dyz)/2 − dz² is 0.00, with z along the axis of Vzz; Ir4's d orbitals hold 8.09 electrons, and dxy + dx²−y² − (dxz + dyz)/2 − dz² is 0.00, with z along the axis of Vzz. These counts move charge from anions to cations, so they compare only between sites with like neighbours, and to about 0.03 electron. A positive imbalance makes Vzz more positive, but uneven p orbitals, which aren't counted, often outweigh it.", "The gradient at Ir1, Ir2, Ir3 and Ir4 is less sure than the known error says.", "Where the asymmetry is near 1, Vzz's sign and axis say little.", "The remaining notes are on the crystal's structure and ground state.", "In r²SCAN, a gap as narrow as this crystal's is often half the real one, or less."]}, "run_times": {"this_property": ["r²SCAN single point with electric field gradients (24 atoms, 100 k-points): 6.5 min on 4 vCPUs (Intel Xeon).", "r²SCAN single point (24 atoms, 100 k-points): 2.3 min on 16 vCPUs (Intel Xeon).", "Together these used 62 vCPU-minutes."]}}